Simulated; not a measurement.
{"formula": "La2OS2", "space_group": "Pnma", "property": "large polarons", "method": {"name": "r²SCAN, by Fröhlich's model and Feynman's solution of it, from the band masses, the Born charges and the vibrations at Γ", "program": "dft", "known_error": "In our tests on six simple semiconductors and halides, the electrons' coupling lay within 20% of the value that follows from measurements in five (listed by Devreese, arXiv:cond-mat/0004497) and was half of it in CuCl (whose measured phonon we took from memory), and holes, edges of d or f bands and compounds of Pb, Bi or Po weren't tested."}, "notes": ["Masses are in electron masses, at the polar phonons' energy from each band edge, and α is the Fröhlich coupling. The model leaves out short-range forces, which can trap a carrier whatever its α.", "The remaining notes are on the crystal's structure and ground state.", "The gap in r²SCAN is typically 20 to 30% too narrow, by our tests."], "caution": "The crystal's structure or ground state is in some doubt; see the notes after the results.", "structure": {"cell": {"a": 15.997, "b": 4.084, "c": 7.143}, "sites": [["La", "4c", 0.039, 0.25, 0.2082], ["La", "4c", 0.1727, 0.25, 0.7582], ["O", "4c", 0.0329, 0.25, 0.8665], ["S", "4c", 0.3261, 0.25, 0.5415], ["S", "4c", 0.3936, 0.25, 0.0137]], "relaxed_in": "r²SCAN", "starting_structure": "a calculated one from the Materials Project"}, "values": {"electron_frohlich_coupling": 2.13, "electron_polaron_binding_meV": 89, "electron_polaron_mass_m_e": 1.1, "hole_frohlich_coupling": 2.64, "hole_polaron_binding_meV": 112, "hole_polaron_mass_m_e": 2.1, "mean_longitudinal_polar_phonon_meV": 41}, "ground_state": {"method": "r²SCAN", "program": "dft", "energy_above_hull_meV_per_atom": 8, "magnetic_order": "none"}, "notes_on_the_results": {"notes": ["ε∞ is 5.56 and ε₀ is 19.4, and 1/ε∞ − 1/ε₀, as a mean over directions, is 0.128. The longitudinal polar modes that screen most lie between 31 and 57 meV.", "Electrons, at Γ: the conductivity mass is 0.74, and α uses ⟨√m⟩² = 0.77. Summed over the polar modes, α is 2.13, and with a mean phonon of 40 meV the length √(ħ/2mω) is 11.1 Å. The polaron is bound by 88.6 meV, and its mass is 1.1.", "Holes, at Γ: the conductivity mass is 1.1, and α uses ⟨√m⟩² = 1.2. Summed over the polar modes, α is 2.64, and with a mean phonon of 41 meV the length √(ħ/2mω) is 8.7 Å. The polaron is bound by 112 meV, and its mass is 2.1. With the band's anisotropy, the coupling is taken to add to the polaron's mass as α = 2.97 would in a round band. By direction and band, the masses run from about 0.76 to 2.9 or more, so one mass stands for them only roughly.", "The remaining notes are on the crystal's structure and ground state.", "The crystal lies 8 meV per atom above another structure of this formula, one from the Materials Project in space group P2_1/c."]}, "run_times": {"this_property": ["r²SCAN DFPT Γ-point phonons, permittivity and Born charges with their ground state (20 atoms, 36 k-points, further k-points of its own for the field's response): 83 s on 16 vCPUs (Intel Xeon).", "r²SCAN single point with band energies (20 atoms, 24 k-points, bands at 56 k-points): 28 s on 16 vCPUs (Intel Xeon).", "Together these used 30 vCPU-minutes."]}}